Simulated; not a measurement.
{"formula": "SrSnAs", "space_group": "P4/nmm", "property": "relaxed structure and formation energy", "method": {"name": "r²SCAN+rVV10", "program": "dft", "known_error": "On compounds with a large volume per atom in our tests, it missed measured formation enthalpies by 0.06 eV per atom and volumes by 1.7% on average. Its competing phases and elements may have used any of our builds. Put on one zero, their energies agreed within 0.13 meV per atom in nine of ten, but about one magnetic run in fifty ended in another state."}, "notes": ["A learned potential took the relaxation's first steps, and DFT finished it. No distortion of lower symmetry was looked for, except any that an order of spins or orbitals brings, so the crystal may be unstable against one.", "The values with spin–orbit coupling rest on a further run, with no atom moved. All the others leave it out.", "The hull is built from a list of measured and predicted phases of these elements, in the same method. Most of those were relaxed by a learned potential and then loosely by DFT, which in a few left the potential's cell as it was.", "The states at the Fermi level are averaged over about 0.1 eV.", "Our list of phases has no other structure of this formula, so none was compared."], "values": {"formation_energy_eV_per_atom": -0.907, "energy_above_hull_meV_per_atom": 0, "cohesive_energy_eV_per_atom": 3.73, "band_gap_eV": 0.0, "states_at_fermi_level_per_eV_per_atom": 0.29, "unenhanced_sommerfeld_coefficient_mJ_per_K2_per_mol_of_atoms": 0.68, "density_g_per_cm3": 5.23, "volume_Å3_per_atom": 29.77, "magnetic_order": "none", "formation_energy_with_spin_orbit_eV_per_atom": -0.906, "band_gap_with_spin_orbit_eV": 0.0, "states_at_fermi_level_with_spin_orbit_per_eV_per_atom": 0.29, "dimensions_of_bonding": 3, "is_polar": false, "nearest_neighbours_Å": {"Sn–As": 2.55, "Sr–As": 3.12}, "neighbours": {"Sr": "5 As (1 at 3.12 and 4 at 3.13 Å) [SrAs₅ square pyramid]", "Sn": "1 As at 2.55 Å and 4 Sn at 3.25 Å", "As": "1 Sn at 2.55 Å and 5 Sr (1 at 3.12 and 4 at 3.13 Å) [AsSnSr₅ octahedron]"}, "shortest_distances_of_other_pairs_Å": {"Sr–Sn": 3.44}, "lowest_mixture_of_other_formulas": [{"formula": "Sr5Sn2As6", "space_group": "Pbam", "share_of_atoms": 0.722, "formation_energy_eV_per_atom": -1.099, "structure_is_from": "the Materials Project"}, {"formula": "SrSn2", "space_group": "P6_3mc", "share_of_atoms": 0.167, "formation_energy_eV_per_atom": -0.627, "structure_is_by_analogy": true}, {"formula": "Sn", "share_of_atoms": 0.111}], "energy_above_that_mixture_meV_per_atom": -9}, "structure": {"origin_choice": 2, "cell": {"a": 4.428, "c": 9.109}, "sites": [["Sr", "2c", 0.25, 0.25, 0.1707], ["Sn", "2c", 0.25, 0.25, 0.5484], ["As", "2c", 0.25, 0.25, 0.8283]], "relaxed_in": "r²SCAN+rVV10", "before_relaxation": {"source": "a calculated one, made by putting other elements into a structure from the Materials Project or the Crystallography Open Database and relaxing it with the learned potential PET-OMat", "space_group": "P4/nmm", "origin_choice": 2, "cell": {"a": 4.507, "c": 9.214}, "sites": [["Sr", "2c", 0.25, 0.25, 0.1711], ["Sn", "2c", 0.25, 0.25, 0.5477], ["As", "2c", 0.25, 0.25, 0.8273]]}}, "notes_on_the_results": {"notes": ["Through its 5 As, Sr shares edges with 8 Sr, and corners with 4 Sr (Sr–As–Sr 180°). That count leaves out Sn.", "The formation energy is relative to fcc Sr (ferromagnetic in r²SCAN+rVV10, unlike the real metal; the moments lower that metal by about 8 meV per Sr atom), grey Sn and grey As.", "The relaxed crystal is itself among the listed phases, one built by analogy with a form of SrSnP.", "No moments survive from a start with parallel spins."]}, "run_times": {"relaxation_and_ground_state": ["The learned potential PET-MAD, first guess at the structure, which DFT may not use (6 atoms): 9 s on 4 vCPUs (AMD EPYC).", "r²SCAN+rVV10 single point, 4 runs (6 atoms): from 9 s (75 k-points, spin-polarised) to 15 s (486 k-points) on 4 vCPUs (AMD EPYC), summing to 46 s.", "r²SCAN+rVV10 relaxation (6 atoms, 196 k-points, 5 steps): 18 s on 4 vCPUs (AMD EPYC).", "r²SCAN+rVV10 single point with band energies (6 atoms, 294 k-points, bands at 126 k-points): 10 s on 16 vCPUs (AMD EPYC).", "r²SCAN+rVV10 single point with density of states (6 atoms, 128 k-points, 1,024-point k-mesh for the density of states): 21 s on 4 vCPUs (AMD EPYC).", "r²SCAN+rVV10+SOC single point with density of states (6 atoms, 128 k-points, 1,024-point k-mesh for the density of states): 18 s on 16 vCPUs (AMD EPYC).", "Together these used 14 vCPU-minutes."]}}